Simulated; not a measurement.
{"material": "amorphous Ti₀.₆Zr₀.₄O₂ on InGaAs₂", "family": "amorphous insulators on silicon, germanium and other cubic channels", "design": {"channel": "InGaAs2", "host": "Ti", "guest": "Zr", "share": 0.4, "nitrogen": 0}, "what": "one periodic stack of amorphous Ti₀.₆Zr₀.₄O₂ and InGaAs₂(001), with two interfaces", "formula": "Ga24In24Ti28Zr19As40O106", "method": "A stack is periodic, with two abrupt interfaces on InGaAs₂(001), and has no native oxide, interlayer, hydrogen or fixed charge. Both of the channel's faces end in Ga and In. The insulator has just enough extra anions to take the electrons of the faces' cut bonds. The channel is an unstrained, ordered cell of eight atoms, and not a random alloy. The insulator was melted and quenched between the faces by the learned potential PET-MAD, with every mass set to 25 u, under restraints that keep the channel whole, its back bonds free of anions, the anions apart and the film unpolarised. Then r²SCAN relaxed it for up to about eight steps at one k-point, with the channel's inner planes held, and lined up the two sides by the potentials at their atoms. The insulator's edges are medians over 6 cells of the glass alone, which PET-MAD quenched and r²SCAN relaxed. They are from PBE0 with 1/ε∞ of exact exchange, in one snapshot of PET-MAD's zero-point and 300 K vibrations. The channel's edges are HSE06's at r²SCAN's lattice, with the valence edge raised as spin–orbit coupling raises r²SCAN's. The code is our DFT code, but for the channel's lattice and spin–orbit shift and the glass's ε∞, which are VASP's.", "check_against_measurements": {"summary": "This method failed its check, against internal photoemission from one group on 12 channels and photoemission from seven groups on silicon. Between channels, a change in the insulator's conduction edge over the channel's valence edge was 0.68 eV off (root mean square), where 0.5 was allowed and predicting no change gives 0.70. A change of insulator was 0.69 eV off for electrons, against 0.64, and 0.87 for holes, against 0.92. Without silica, both were about twice as far off as predicting no change. Against internal photoemission, the conduction edges of insulators other than silica lay 0.5 eV too low on silicon, on average, and 0.5 eV too high on germanium. Barriers for holes were 0.7 eV too high on average, and Al₂O₃'s and HfO₂'s on silicon 0.9 to 2.3 eV too high. Nine of the alloy channels weren't compared, SiGe among them. The channel's gap, which the barrier for electrons subtracts, is unchecked, as are the density, the permittivity and the bonds.", "properties": {}}, "caveats": ["The potential feels no long-range field, and it sets where the ions near the interface end up, and so the interface's dipole. Melting eight pairs again in r²SCAN moved their mean barriers by up to 0.7 eV, and the standard errors leave that out.", "A stack has a gap if r²SCAN gives it over 0.3 eV at its one k-point. The others are averaged in, and the mean is unsound if they are the majority.", "By our own rule, a cell is partly crystallised if its cations' strongest Bragg peak is over half a perfect crystal's. Glassy ones have 0.15 to 0.4 of it, and some lie between.", "The hybrid's gaps of these glasses can miss those of real films by about 2 eV either way. Silica's is 9.9 eV against a measured 8.9 (Afanas'ev and Stesmans, 2000)."], "this_stack": {"electron_barrier_ev": 1.573, "hole_barrier_ev": 2.876, "r2scan_gap_at_one_k_point_ev": 1.36}, "mean_of_all_stacks": {"electron_barrier_ev": 1.764, "hole_barrier_ev": 2.683, "percent_with_a_gap": 100.0}, "partly_crystallised": false, "strongest_bragg_peak_of_the_cations": 0.213, "mean_atom_of_the_channel_faces": {"bonds_to_insulator_anions": 2.438, "bonds_to_insulator_cations": 0.25, "bonds_along_the_face": 0.0, "share_with_under_four_bonds": 0.0}, "largest_force_left_ev_angstrom": 0.058, "quench_ps": 14.1, "structure_from_learned_potential": {"lattice_angstrom": [[11.782, 0.0, 0.0], [0.0, 11.782, 0.0], [0.0, 0.0, 30.723]], "sites_fractional": [["Ga", 0.0176, 0.0235, 0.4724], ["In", 0.2836, 0.3064, 0.4788], ["Ga", 0.9671, 0.5245, 0.4831], ["In", 0.2671, 0.7602, 0.4932], ["Ga", 0.483, 0.0097, 0.4821], ["In", 0.7207, 0.2153, 0.4824], ["Ga", 0.5046, 0.5057, 0.468], ["In", 0.7008, 0.7199, 0.4844], ["As", 0.1037, 0.3906, 0.4378], ["As", 0.3789, 0.141, 0.4327], ["As", 0.1248, 0.8702, 0.4346], ["As", 0.3813, 0.6404, 0.4309], ["As", 0.6191, 0.365, 0.4294], ["As", 0.8821, 0.1344, 0.4316], ["As", 0.601, 0.8722, 0.4339], ["As", 0.8714, 0.6464, 0.4329], ["Ga", 0.0034, 0.2585, 0.3848], ["In", 0.2507, 0.0014, 0.385], ["Ga", 0.0039, 0.7571, 0.3842], ["In", 0.2473, 0.5037, 0.3857], ["Ga", 0.4996, 0.2488, 0.3818], ["In", 0.7461, 0.993, 0.3863], ["Ga", 0.5, 0.7537, 0.3823], ["In", 0.7532, 0.5012, 0.3844], ["As", 0.1151, 0.125, 0.3355], ["As", 0.385, 0.375, 0.3355], ["As", 0.1151, 0.625, 0.3355], ["As", 0.385, 0.875, 0.3355], ["As", 0.6151, 0.125, 0.3355], ["As", 0.885, 0.375, 0.3355], ["As", 0.6151, 0.625, 0.3355], ["As", 0.885, 0.875, 0.3355], ["Ga", 0.0, 0.0, 0.2876], ["In", 0.25, 0.25, 0.2876], ["Ga", 0.0, 0.5, 0.2876], ["In", 0.25, 0.75, 0.2876], ["Ga", 0.5, 0.0, 0.2876], ["In", 0.75, 0.25, 0.2876], ["Ga", 0.5, 0.5, 0.2876], ["In", 0.75, 0.75, 0.2876], ["As", 0.1151, 0.375, 0.2397], ["As", 0.385, 0.125, 0.2397], ["As", 0.1151, 0.875, 0.2397], ["As", 0.385, 0.625, 0.2397], ["As", 0.6151, 0.375, 0.2397], ["As", 0.885, 0.125, 0.2397], ["As", 0.6151, 0.875, 0.2397], ["As", 0.885, 0.625, 0.2397], ["Ga", 0.0, 0.25, 0.1917], ["In", 0.25, 0.0, 0.1917], ["Ga", 0.0, 0.75, 0.1917], ["In", 0.25, 0.5, 0.1917], ["Ga", 0.5, 0.25, 0.1917], ["In", 0.75, 0.0, 0.1917], ["Ga", 0.5, 0.75, 0.1917], ["In", 0.75, 0.5, 0.1917], ["As", 0.1151, 0.125, 0.1438], ["As", 0.385, 0.375, 0.1438], ["As", 0.1151, 0.625, 0.1438], ["As", 0.385, 0.875, 0.1438], ["As", 0.6151, 0.125, 0.1438], ["As", 0.885, 0.375, 0.1438], ["As", 0.6151, 0.625, 0.1438], ["As", 0.885, 0.875, 0.1438], ["Ga", 0.0025, 0.9947, 0.0953], ["In", 0.2481, 0.2501, 0.0956], ["Ga", 0.9992, 0.5009, 0.0956], ["In", 0.256, 0.7481, 0.0961], ["Ga", 0.4953, 0.9965, 0.0959], ["In", 0.75, 0.2537, 0.0967], ["Ga", 0.5077, 0.4957, 0.0968], ["In", 0.7509, 0.7531, 0.0923], ["As", 0.1148, 0.3795, 0.049], ["As", 0.3745, 0.1137, 0.0492], ["As", 0.1313, 0.874, 0.0475], ["As", 0.4035, 0.6285, 0.0479], ["As", 0.6299, 0.3877, 0.047], ["As", 0.8852, 0.1271, 0.0515], ["As", 0.6127, 0.8845, 0.0443], ["As", 0.8913, 0.6262, 0.0437], ["Ga", 0.0214, 0.2208, 0.9992], ["In", 0.2387, 0.0106, 0.9878], ["Ga", 0.0428, 0.7268, 0.0001], ["In", 0.2703, 0.5004, 0.0046], ["Ga", 0.4962, 0.2551, 0.0141], ["In", 0.7241, 0.0409, 0.9995], ["Ga", 0.5362, 0.7297, 0.9988], ["In", 0.7655, 0.5115, 0.9871], ["O", 0.0143, 0.4804, 0.6171], ["Ti", 0.9925, 0.0567, 0.8385], ["Ti", 0.6964, 0.6368, 0.6593], ["O", 0.6293, 0.9056, 0.782], ["Zr", 0.2452, 0.1538, 0.7431], ["Ti", 0.049, 0.9711, 0.7285], ["Ti", 0.5978, 0.5783, 0.7593], ["O", 0.929, 0.2192, 0.6599], ["O", 0.8632, 0.2951, 0.791], ["O", 0.7573, 0.7939, 0.5395], ["Ti", 0.891, 0.2658, 0.729], ["O", 0.7894, 0.0975, 0.5543], ["O", 0.9083, 0.5428, 0.9331], ["O", 0.2425, 0.2902, 0.5437], ["O", 0.2994, 0.5781, 0.8413], ["Ti", 0.6911, 0.7783, 0.8253], ["O", 0.4365, 0.0768, 0.5421], ["O", 0.2403, 0.4729, 0.6023], ["O", 0.8243, 0.9614, 0.6322], ["O", 0.764, 0.7763, 0.6541], ["Ti", 0.0759, 0.9629, 0.5625], ["O", 0.8261, 0.9103, 0.9726], ["Ti", 0.0579, 0.1425, 0.6551], ["O", 0.7027, 0.6543, 0.7927], ["Zr", 0.5233, 0.341, 0.7796], ["Ti", 0.4385, 0.2159, 0.6663], ["O", 0.995, 0.2912, 0.557], ["Ti", 0.2953, 0.289, 0.9429], ["O", 0.209, 0.0587, 0.5837], ["O", 0.0644, 0.4176, 0.8832], ["O", 0.0504, 0.5919, 0.7345], ["O", 0.2617, 0.9099, 0.9322], ["O", 0.6415, 0.4354, 0.7501], ["O", 0.4642, 0.5057, 0.7802], ["O", 0.8263, 0.0842, 0.8323], ["O", 0.1941, 0.9796, 0.7474], ["O", 0.2628, 0.5514, 0.7484], ["O", 0.8441, 0.4635, 0.5176], ["O", 0.3584, 0.3534, 0.8201], ["O", 0.0361, 0.1961, 0.8389], ["O", 0.5182, 0.4275, 0.5767], ["O", 0.9552, 0.9512, 0.5208], ["Ti", 0.8105, 0.261, 0.9286], ["O", 0.4156, 0.9532, 0.7534], ["Ti", 0.3483, 0.6261, 0.7896], ["O", 0.2552, 0.6405, 0.546], ["O", 0.1172, 0.5971, 0.9775], ["O", 0.54, 0.8255, 0.659], ["Ti", 0.5099, 0.1356, 0.9218], ["O", 0.1571, 0.2534, 0.6307], ["O", 0.9317, 0.3266, 0.965], ["Ti", 0.5965, 0.3753, 0.8942], ["O", 0.613, 0.5684, 0.5072], ["O", 0.8167, 0.3816, 0.5955], ["Zr", 0.1171, 0.8414, 0.8918], ["O", 0.1494, 0.2825, 0.9638], ["O", 0.6213, 0.3512, 0.8337], ["O", 0.818, 0.8543, 0.8176], ["O", 0.2694, 0.7984, 0.8622], ["Ti", 0.8991, 0.6138, 0.8798], ["O", 0.6468, 0.1544, 0.7917], ["O", 0.9853, 0.862, 0.5932], ["O", 0.4221, 0.1894, 0.7742], ["O", 0.0642, 0.0731, 0.9791], ["O", 0.4742, 0.1388, 0.8562], ["O", 0.6189, 0.0769, 0.5006], ["Zr", 0.231, 0.432, 0.8595], ["O", 0.9731, 0.0132, 0.7797], ["O", 0.8797, 0.8969, 0.7207], ["O", 0.0046, 0.1026, 0.5956], ["Ti", 0.6719, 0.9189, 0.6475], ["O", 0.6719, 0.2096, 0.8923], ["O", 0.0772, 0.1454, 0.7184], ["Ti", 0.6098, 0.6696, 0.9093], ["O", 0.3784, 0.3585, 0.6566], ["O", 0.375, 0.346, 0.9915], ["Zr", 0.511, 0.0413, 0.7972], ["Zr", 0.6746, 0.4566, 0.5589], ["O", 0.1189, 0.9401, 0.8364], ["Ti", 0.9667, 0.3617, 0.8332], ["Ti", 0.6937, 0.173, 0.6909], ["Zr", 0.4094, 0.8584, 0.898], ["O", 0.7084, 0.3858, 0.9408], ["O", 0.2298, 0.7115, 0.6375], ["O", 0.2547, 0.1038, 0.8092], ["Ti", 0.2294, 0.379, 0.6562], ["O", 0.8619, 0.2947, 0.8745], ["O", 0.6548, 0.6472, 0.9694], ["Zr", 0.2672, 0.9046, 0.8042], ["O", 0.5679, 0.5316, 0.8931], ["Ti", 0.7454, 0.2159, 0.833], ["Zr", 0.8551, 0.208, 0.5974], ["Zr", 0.4998, 0.8221, 0.7261], ["Zr", 0.0602, 0.4468, 0.9466], ["O", 0.2464, 0.454, 0.9286], ["Ti", 0.9443, 0.4336, 0.5655], ["O", 0.9982, 0.3854, 0.7195], ["O", 0.1069, 0.1047, 0.5133], ["O", 0.5639, 0.7786, 0.8673], ["O", 0.0345, 0.5572, 0.5387], ["O", 0.5115, 0.9858, 0.9205], ["Zr", 0.5972, 0.1227, 0.5684], ["O", 0.6873, 0.5728, 0.6069], ["O", 0.1888, 0.875, 0.5421], ["O", 0.6375, 0.9624, 0.5916], ["O", 0.6686, 0.2786, 0.5437], ["O", 0.0373, 0.8341, 0.9542], ["O", 0.4699, 0.3124, 0.9126], ["O", 0.8176, 0.1224, 0.7293], ["O", 0.8385, 0.1204, 0.9484], ["Zr", 0.1336, 0.6104, 0.5959], ["O", 0.7703, 0.3131, 0.703], ["O", 0.7062, 0.1762, 0.6316], ["O", 0.1141, 0.4065, 0.8033], ["Ti", 0.3429, 0.2052, 0.8384], ["O", 0.2205, 0.3261, 0.7212], ["O", 0.0228, 0.7037, 0.8762], ["Zr", 0.3772, 0.5101, 0.5658], ["O", 0.4865, 0.1584, 0.6179], ["O", 0.7564, 0.6882, 0.8805], ["O", 0.5558, 0.2351, 0.707], ["O", 0.4169, 0.9387, 0.8373], ["O", 0.8062, 0.5629, 0.6871], ["O", 0.377, 0.8849, 0.602], ["O", 0.3829, 0.8959, 0.5051], ["O", 0.9007, 0.5027, 0.8379], ["O", 0.9833, 0.9762, 0.8941], ["Zr", 0.9398, 0.8381, 0.6598], ["O", 0.4385, 0.6406, 0.6041], ["Zr", 0.8217, 0.9266, 0.5651], ["Ti", 0.137, 0.451, 0.7457], ["O", 0.5887, 0.1618, 0.9755], ["Ti", 0.3294, 0.97, 0.5586], ["O", 0.0772, 0.8171, 0.7102], ["O", 0.2528, 0.7541, 0.7721], ["O", 0.1652, 0.5119, 0.6777], ["O", 0.362, 0.7522, 0.6979], ["O", 0.6479, 0.0072, 0.696], ["Ti", 0.3908, 0.7574, 0.6348], ["Ti", 0.9488, 0.9753, 0.9523], ["O", 0.0094, 0.6789, 0.6472], ["O", 0.3588, 0.1425, 0.9457], ["O", 0.5911, 0.6519, 0.7061], ["O", 0.3857, 0.4466, 0.5015], ["Ti", 0.1365, 0.1975, 0.5613], ["O", 0.2519, 0.2635, 0.8821], ["O", 0.4769, 0.7429, 0.942], ["Zr", 0.19, 0.6905, 0.7071], ["Zr", 0.9679, 0.5287, 0.6798], ["Zr", 0.7982, 0.9761, 0.7684], ["O", 0.3286, 0.1266, 0.6893], ["O", 0.4824, 0.714, 0.7773], ["O", 0.0401, 0.987, 0.6662]]}, "structure_after_r2scan": {"lattice_angstrom": [[11.782, 0.0, 0.0], [0.0, 11.782, 0.0], [0.0, 0.0, 30.723]], "sites_fractional": [["Ga", 0.0167, 0.0128, 0.4713], ["In", 0.28, 0.3037, 0.4777], ["Ga", 0.966, 0.5235, 0.4816], ["In", 0.2669, 0.7516, 0.4917], ["Ga", 0.4783, 0.0083, 0.4815], ["In", 0.7255, 0.2135, 0.4814], ["Ga", 0.5048, 0.5002, 0.4672], ["In", 0.6973, 0.7151, 0.4836], ["As", 0.1011, 0.3888, 0.4373], ["As", 0.3762, 0.1398, 0.432], ["As", 0.1241, 0.8629, 0.4337], ["As", 0.3836, 0.6366, 0.4302], ["As", 0.62, 0.3609, 0.4293], ["As", 0.8844, 0.1306, 0.4312], ["As", 0.6001, 0.8716, 0.4343], ["As", 0.8698, 0.6472, 0.4322], ["Ga", 0.0031, 0.2565, 0.3843], ["In", 0.2489, 0.9992, 0.3851], ["Ga", 0.0023, 0.755, 0.3832], ["In", 0.246, 0.5017, 0.3856], ["Ga", 0.4982, 0.2473, 0.3817], ["In", 0.7456, 0.9923, 0.3864], ["Ga", 0.5, 0.7533, 0.382], ["In", 0.7527, 0.5001, 0.3846], ["As", 0.1151, 0.125, 0.3355], ["As", 0.385, 0.375, 0.3355], ["As", 0.1151, 0.625, 0.3355], ["As", 0.385, 0.875, 0.3355], ["As", 0.6151, 0.125, 0.3355], ["As", 0.885, 0.375, 0.3355], ["As", 0.6151, 0.625, 0.3355], ["As", 0.885, 0.875, 0.3355], ["Ga", 0.0, 0.0, 0.2876], ["In", 0.25, 0.25, 0.2876], ["Ga", 0.0, 0.5, 0.2876], ["In", 0.25, 0.75, 0.2876], ["Ga", 0.5, 0.0, 0.2876], ["In", 0.75, 0.25, 0.2876], ["Ga", 0.5, 0.5, 0.2876], ["In", 0.75, 0.75, 0.2876], ["As", 0.1151, 0.375, 0.2397], ["As", 0.385, 0.125, 0.2397], ["As", 0.1151, 0.875, 0.2397], ["As", 0.385, 0.625, 0.2397], ["As", 0.6151, 0.375, 0.2397], ["As", 0.885, 0.125, 0.2397], ["As", 0.6151, 0.875, 0.2397], ["As", 0.885, 0.625, 0.2397], ["Ga", 0.0, 0.25, 0.1917], ["In", 0.25, 0.0, 0.1917], ["Ga", 0.0, 0.75, 0.1917], ["In", 0.25, 0.5, 0.1917], ["Ga", 0.5, 0.25, 0.1917], ["In", 0.75, 0.0, 0.1917], ["Ga", 0.5, 0.75, 0.1917], ["In", 0.75, 0.5, 0.1917], ["As", 0.1151, 0.125, 0.1438], ["As", 0.385, 0.375, 0.1438], ["As", 0.1151, 0.625, 0.1438], ["As", 0.385, 0.875, 0.1438], ["As", 0.6151, 0.125, 0.1438], ["As", 0.885, 0.375, 0.1438], ["As", 0.6151, 0.625, 0.1438], ["As", 0.885, 0.875, 0.1438], ["Ga", 0.003, 0.9932, 0.0948], ["In", 0.2515, 0.2465, 0.096], ["Ga", 0.9996, 0.4992, 0.0951], ["In", 0.2573, 0.7467, 0.0957], ["Ga", 0.4969, 0.9944, 0.0952], ["In", 0.7506, 0.2525, 0.0964], ["Ga", 0.5087, 0.4942, 0.0959], ["In", 0.7524, 0.7506, 0.0917], ["As", 0.1148, 0.3725, 0.0493], ["As", 0.3741, 0.1086, 0.048], ["As", 0.1306, 0.8703, 0.0464], ["As", 0.4025, 0.6242, 0.0465], ["As", 0.6292, 0.3838, 0.0454], ["As", 0.8842, 0.1239, 0.0509], ["As", 0.6117, 0.8775, 0.0428], ["As", 0.8901, 0.6209, 0.0423], ["Ga", 0.0216, 0.2166, 0.9988], ["In", 0.2389, 0.0038, 0.9862], ["Ga", 0.0429, 0.7199, 0.9991], ["In", 0.2685, 0.4926, 0.0044], ["Ga", 0.4958, 0.25, 0.0128], ["In", 0.7251, 0.0344, 0.9987], ["Ga", 0.5367, 0.7204, 0.9961], ["In", 0.7664, 0.5021, 0.9851], ["O", 0.0234, 0.4708, 0.6142], ["Ti", 0.0006, 0.0523, 0.838], ["Ti", 0.6958, 0.6272, 0.6582], ["O", 0.6273, 0.8874, 0.7779], ["Zr", 0.2441, 0.141, 0.7403], ["Ti", 0.0428, 0.9641, 0.7268], ["Ti", 0.5976, 0.5689, 0.758], ["O", 0.9251, 0.2145, 0.6556], ["O", 0.8616, 0.2845, 0.7891], ["O", 0.7575, 0.7829, 0.5392], ["Ti", 0.8877, 0.2583, 0.727], ["O", 0.7884, 0.0827, 0.5521], ["O", 0.9068, 0.5344, 0.9309], ["O", 0.2432, 0.276, 0.5423], ["O", 0.3032, 0.5662, 0.8392], ["Ti", 0.6873, 0.7692, 0.8231], ["O", 0.4364, 0.0648, 0.5422], ["O", 0.2439, 0.4636, 0.6001], ["O", 0.8213, 0.9494, 0.6314], ["O", 0.7621, 0.7669, 0.6548], ["Ti", 0.0754, 0.9503, 0.5618], ["O", 0.8285, 0.9049, 0.972], ["Ti", 0.0509, 0.1341, 0.6524], ["O", 0.7033, 0.6447, 0.7912], ["Zr", 0.5182, 0.3336, 0.775], ["Ti", 0.4399, 0.2089, 0.6649], ["O", 0.9946, 0.2827, 0.5537], ["Ti", 0.2933, 0.2843, 0.9411], ["O", 0.2067, 0.0459, 0.5825], ["O", 0.0639, 0.412, 0.8806], ["O", 0.0498, 0.5803, 0.7311], ["O", 0.2614, 0.9013, 0.9305], ["O", 0.644, 0.4273, 0.7495], ["O", 0.4612, 0.4955, 0.7758], ["O", 0.8366, 0.0764, 0.8346], ["O", 0.1903, 0.9702, 0.7459], ["O", 0.2613, 0.5417, 0.7459], ["O", 0.8453, 0.4593, 0.5159], ["O", 0.3556, 0.3417, 0.8155], ["O", 0.0406, 0.1935, 0.8375], ["O", 0.5236, 0.4144, 0.5725], ["O", 0.9562, 0.9379, 0.5197], ["Ti", 0.8118, 0.2541, 0.9271], ["O", 0.4132, 0.9409, 0.7524], ["Ti", 0.3462, 0.6168, 0.7872], ["O", 0.2598, 0.6314, 0.5447], ["O", 0.1161, 0.5885, 0.9761], ["O", 0.5389, 0.8153, 0.6586], ["Ti", 0.5039, 0.123, 0.9216], ["O", 0.1549, 0.242, 0.6286], ["O", 0.9318, 0.3213, 0.9634], ["Ti", 0.5975, 0.3616, 0.891], ["O", 0.6126, 0.5631, 0.5066], ["O", 0.8234, 0.3826, 0.5953], ["Zr", 0.117, 0.8339, 0.8904], ["O", 0.1478, 0.2775, 0.9613], ["O", 0.6161, 0.3268, 0.8292], ["O", 0.8127, 0.8504, 0.8183], ["O", 0.2669, 0.7869, 0.8605], ["Ti", 0.8978, 0.6054, 0.8777], ["O", 0.6643, 0.115, 0.7914], ["O", 0.9848, 0.8514, 0.5931], ["O", 0.4308, 0.1745, 0.7732], ["O", 0.0646, 0.068, 0.9786], ["O", 0.4752, 0.1255, 0.8555], ["O", 0.6116, 0.0852, 0.4989], ["Zr", 0.23, 0.4215, 0.8563], ["O", 0.9732, 0.011, 0.7792], ["O", 0.8794, 0.8941, 0.7215], ["O", 0.0005, 0.0936, 0.5929], ["Ti", 0.6686, 0.9105, 0.6457], ["O", 0.6766, 0.2008, 0.8902], ["O", 0.0759, 0.1355, 0.7156], ["Ti", 0.6099, 0.6566, 0.9068], ["O", 0.3785, 0.3499, 0.6548], ["O", 0.374, 0.3402, 0.9892], ["Zr", 0.5118, 0.0269, 0.796], ["Zr", 0.6798, 0.4522, 0.5574], ["O", 0.1207, 0.9322, 0.8347], ["Ti", 0.9663, 0.355, 0.8306], ["Ti", 0.6935, 0.1646, 0.6881], ["Zr", 0.4068, 0.8462, 0.8963], ["O", 0.7069, 0.3755, 0.9387], ["O", 0.2309, 0.7002, 0.6364], ["O", 0.2565, 0.0961, 0.8067], ["Ti", 0.2286, 0.3689, 0.6526], ["O", 0.8617, 0.2889, 0.8722], ["O", 0.6542, 0.6369, 0.9666], ["Zr", 0.2665, 0.8939, 0.8018], ["O", 0.5723, 0.5182, 0.8883], ["Ti", 0.7484, 0.2039, 0.8326], ["Zr", 0.8508, 0.204, 0.5922], ["Zr", 0.5005, 0.8113, 0.7251], ["Zr", 0.0602, 0.441, 0.9441], ["O", 0.2463, 0.4456, 0.9257], ["Ti", 0.948, 0.4267, 0.5632], ["O", 0.9978, 0.3744, 0.7169], ["O", 0.1072, 0.0931, 0.5117], ["O", 0.5634, 0.7677, 0.8655], ["O", 0.0352, 0.5539, 0.5369], ["O", 0.5081, 0.9735, 0.9203], ["Zr", 0.599, 0.1135, 0.567], ["O", 0.6867, 0.5684, 0.6048], ["O", 0.1884, 0.8617, 0.5417], ["O", 0.6353, 0.953, 0.5896], ["O", 0.6913, 0.2693, 0.546], ["O", 0.0384, 0.8277, 0.9533], ["O", 0.4713, 0.3026, 0.9105], ["O", 0.8172, 0.1146, 0.7252], ["O", 0.8387, 0.1144, 0.9474], ["Zr", 0.136, 0.603, 0.5931], ["O", 0.7687, 0.3069, 0.7006], ["O", 0.7082, 0.169, 0.6289], ["O", 0.1125, 0.3986, 0.8007], ["Ti", 0.3462, 0.1951, 0.8362], ["O", 0.2209, 0.3138, 0.7196], ["O", 0.0199, 0.6971, 0.8749], ["Zr", 0.382, 0.5016, 0.5647], ["O", 0.489, 0.1532, 0.6164], ["O", 0.7551, 0.6778, 0.8789], ["O", 0.5567, 0.2321, 0.7059], ["O", 0.4154, 0.926, 0.8358], ["O", 0.8068, 0.552, 0.6842], ["O", 0.3773, 0.8716, 0.6004], ["O", 0.3777, 0.8915, 0.5025], ["O", 0.9002, 0.4954, 0.8352], ["O", 0.9905, 0.9729, 0.8937], ["Zr", 0.9365, 0.8275, 0.6602], ["O", 0.4422, 0.6277, 0.6047], ["Zr", 0.8233, 0.9151, 0.5645], ["Ti", 0.1378, 0.4394, 0.7428], ["O", 0.5847, 0.1536, 0.9739], ["Ti", 0.3281, 0.9583, 0.5576], ["O", 0.075, 0.8094, 0.7083], ["O", 0.2487, 0.7434, 0.7703], ["O", 0.1656, 0.4985, 0.6759], ["O", 0.3617, 0.7403, 0.6969], ["O", 0.6408, 0.0048, 0.6917], ["Ti", 0.391, 0.7456, 0.6343], ["Ti", 0.9516, 0.9692, 0.9519], ["O", 0.0108, 0.6689, 0.646], ["O", 0.3551, 0.1341, 0.9443], ["O", 0.5901, 0.6408, 0.7049], ["O", 0.3853, 0.4404, 0.5002], ["Ti", 0.1347, 0.1853, 0.5592], ["O", 0.2558, 0.2565, 0.8798], ["O", 0.4759, 0.7299, 0.9396], ["Zr", 0.1866, 0.6814, 0.705], ["Zr", 0.9686, 0.5169, 0.6765], ["Zr", 0.7977, 0.9758, 0.7719], ["O", 0.333, 0.1165, 0.6878], ["O", 0.4806, 0.7034, 0.7764], ["O", 0.0332, 0.9786, 0.6646]]}, "definitions": "The barrier for holes is the channel's valence edge less the insulator's, and that for electrons is the insulator's conduction edge less the channel's. By our own rule, the glass's valence edge passes over one filled level for every 20 anions, which in oxides usually puts it 0.2 to 0.7 eV under the highest, and with nitrogen can put it further. Its conduction edge passes over up to as many empty levels that are spread over fewer than ten atoms.", "run_times": ["r²SCAN and HSE06 on the channel's crystal in our DFT code (8 atoms): 279 s on 16 vCPUs (AMD EPYC).", "melt, quench and vibrations of the glass with PET-MAD, 6 runs (105 atoms): 2,243 to 2,755 s each on 4 vCPUs (AMD EPYC).", "r²SCAN relaxation of the glass in our DFT code, 6 runs (105 atoms): 144 to 437 s each on 16 vCPUs (AMD EPYC, Intel Xeon).", "levels of the glass in our DFT code, once with HSE06 and twice with dielectric-dependent PBE0, 6 runs (105 atoms): 324 to 544 s each on 16 vCPUs (AMD EPYC, Intel Xeon).", "melt and quench of the insulator on the channel with PET-MAD, 10 runs (241 atoms): 635 to 1,289 s each on 16 vCPUs (AMD EPYC, Intel Xeon).", "r²SCAN relaxation of the stack in our DFT code, 10 runs (241 atoms): 327 to 1,327 s each on 16 vCPUs (AMD EPYC, Intel Xeon)."]}